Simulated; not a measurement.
{"series": "Gases in hydrogenated amorphous silicon carbide (SiC:H) with 42% H", "what_changes": "the gas", "about": "These values are gathered from the members' own records, and the series may have further members that aren't given here. A pair of members is compared in the methods that have both. The methods disagree on it if two put it in opposite orders, each by more than any stated margin, and it's otherwise too close to tell if one is within that margin. Signs are counted likewise. A percentage is null where the mean size is within the margin. Agreement between methods doesn't show that they're right.", "quantities": [{"quantity": "the energy of solution at the lowest site, above the free gas, in eV", "methods_and_checks": ["Plane-wave PAW DFT in VASP 6.6.1, at Γ, as medians over up to five periodic amorphous cells of about 100 to 150 atoms, each with one whole, neutral molecule or atom of the gas. The cells were quenched by a learned potential, or built by bond switching with an assumed chemistry, and then relaxed by DFT. A learned potential proposed the sites and paths, with N₂ standing in for O₂ and NO, and r²SCAN+rVV10 converged those that decide. The other methods are single points at its structures, and r²SCAN alone lacks long-range dispersion. There is no zero-point or thermal term. Only the whole gas is followed. One that reacts with a film may be held more tightly, or pass through in another form, which these values leave out. r²SCAN+rVV10's medians, with zero-point energy, were compared with measurements by marks that were set beforehand. For He, Ne, H₂, O₂, Ar and N₂ in plain, melt-quenched amorphous SiO₂ they're 0.07 eV from silica glass's heats of solution on average, and five bind too strongly. That passes the mark of 0.1 eV, but is 64% of their mean size, so it shows little more than that they're small. SiO₂ of ordinary density that was built by bond switching does the same. No other member was checked."], "members": [{"member": "He", "note": "In 5 of 5 cells, r²SCAN+rVV10 gives -0.02, 0.03, -0.02, -0.04 and 0.00.", "r²SCAN+rVV10": -0.02, "rev-vdW-DF2": -0.02, "PBE0-D3(BJ)": -0.02, "r²SCAN": 0.04}, {"member": "Ne", "note": "In 5 of 5 cells, r²SCAN+rVV10 gives -0.13, -0.04, -0.13, -0.14 and -0.10.", "r²SCAN+rVV10": -0.13, "rev-vdW-DF2": -0.04, "PBE0-D3(BJ)": -0.02, "r²SCAN": -0.01}, {"member": "Ar", "note": "In 5 of 5 cells, r²SCAN+rVV10 gives 0.02, 0.35, -0.13, -0.30 and 0.06.", "r²SCAN+rVV10": 0.02, "rev-vdW-DF2": 0.08, "PBE0-D3(BJ)": 0.05, "r²SCAN": 0.29}, {"member": "Kr", "note": "In 5 of 5 cells, r²SCAN+rVV10 gives 0.20, 0.65, -0.08, -0.36 and 0.22.", "r²SCAN+rVV10": 0.2, "rev-vdW-DF2": 0.25, "PBE0-D3(BJ)": 0.14, "r²SCAN": 0.51}, {"member": "Xe", "note": "In 5 of 5 cells, r²SCAN+rVV10 gives 0.66, 1.14, 0.10, -0.39 and 0.60.", "r²SCAN+rVV10": 0.6, "rev-vdW-DF2": 0.66, "PBE0-D3(BJ)": 0.38, "r²SCAN": 1.0}, {"member": "H₂", "note": "In 5 of 5 cells, r²SCAN+rVV10 gives -0.11, -0.03, -0.11, -0.14 and -0.08.", "r²SCAN+rVV10": -0.11, "rev-vdW-DF2": -0.11, "PBE0-D3(BJ)": -0.13, "r²SCAN": 0.0}, {"member": "HF", "note": "In 5 of 5 cells, r²SCAN+rVV10 gives -0.53, -0.37, -0.45, -0.43 and -0.46.", "r²SCAN+rVV10": -0.45, "rev-vdW-DF2": -0.4, "PBE0-D3(BJ)": -0.37, "r²SCAN": -0.31}, {"member": "H₂O", "note": "In 5 of 5 cells, r²SCAN+rVV10 gives -0.52, -0.29, -0.44, -0.48 and -0.42.", "r²SCAN+rVV10": -0.44, "PBE0-D3(BJ)": -0.38, "r²SCAN": -0.25}, {"member": "NH₃", "note": "In 5 of 5 cells, r²SCAN+rVV10 gives -0.27, -0.04, -0.37, -0.50 and -0.41.", "r²SCAN+rVV10": -0.37, "rev-vdW-DF2": -0.22, "PBE0-D3(BJ)": -0.36, "r²SCAN": -0.13}, {"member": "CH₄", "note": "In 5 of 5 cells, r²SCAN+rVV10 gives 0.12, 0.39, -0.13, -0.37 and 0.09.", "rev-vdW-DF2": 0.15, "PBE0-D3(BJ)": 0.01, "r²SCAN": 0.38}, {"member": "CO", "note": "In 5 of 5 cells, r²SCAN+rVV10 gives -0.03, 0.26, -0.24, -0.35 and -0.09. Doubts: the gas sometimes reacted with the film in the learned potential.", "rev-vdW-DF2": -0.03, "r²SCAN": 0.18}, {"member": "N₂", "note": "In 5 of 5 cells, r²SCAN+rVV10 gives 0.03, 0.31, -0.18, -0.32 and 0.01.", "r²SCAN+rVV10": 0.01, "rev-vdW-DF2": 0.07, "PBE0-D3(BJ)": 0.01, "r²SCAN": 0.27}, {"member": "NO", "note": "In 5 of 5 cells, r²SCAN+rVV10 gives -0.27, -0.03, -0.31, -0.37 and -0.23.", "r²SCAN+rVV10": -0.27, "rev-vdW-DF2": -0.23, "PBE0-D3(BJ)": -0.1, "r²SCAN": 0.02}, {"member": "O₂", "note": "In 5 of 5 cells, r²SCAN+rVV10 gives -0.17, 0.10, -0.26, -0.33 and -0.14.", "r²SCAN+rVV10": -0.17, "rev-vdW-DF2": -0.12, "PBE0-D3(BJ)": -0.01, "r²SCAN": 0.1}, {"member": "HCl", "note": "In 5 of 5 cells, r²SCAN+rVV10 gives -0.20, 0.24, -0.31, -0.53 and -0.13. Doubts: the gas sometimes reacted with the film in the learned potential.", "r²SCAN+rVV10": -0.2, "rev-vdW-DF2": -0.18, "PBE0-D3(BJ)": -0.25, "r²SCAN": 0.13}, {"member": "CO₂", "note": "In 5 of 5 cells, r²SCAN+rVV10 gives 0.12, 0.45, -0.38, -0.44 and -0.23. Doubts: the gas sometimes reacted with the film in the learned potential.", "r²SCAN+rVV10": -0.23, "rev-vdW-DF2": -0.1, "PBE0-D3(BJ)": -0.17, "r²SCAN": 0.13}, {"member": "Cl₂", "note": "In 3 of 5 cells, r²SCAN+rVV10 gives 0.48, -0.26 and -0.50. Doubts: the gas often reacted with the film in DFT.", "r²SCAN+rVV10": -0.26, "rev-vdW-DF2": -0.25, "PBE0-D3(BJ)": -0.17, "r²SCAN": 0.22}]}, {"quantity": "the barrier to permeation, which is the highest energy on the lowest endless path minus the free gas's, in eV", "methods_and_checks": ["Plane-wave PAW DFT in VASP 6.6.1, at Γ, as medians over up to five periodic amorphous cells of about 100 to 150 atoms, each with one whole, neutral molecule or atom of the gas. The cells were quenched by a learned potential, or built by bond switching with an assumed chemistry, and then relaxed by DFT. A learned potential proposed the sites and paths, with N₂ standing in for O₂ and NO, and r²SCAN+rVV10 converged those that decide. The other methods are single points at its structures, and r²SCAN alone lacks long-range dispersion. There is no zero-point or thermal term. Only the whole gas is followed. One that reacts with a film may be held more tightly, or pass through in another form, which these values leave out. r²SCAN+rVV10's medians, with zero-point energy, were compared with measurements by marks that were set beforehand. Plain, melt-quenched amorphous SiO₂ passes, against silica glass. For He, Ne, H₂, O₂, Ar and N₂ the barriers to diffusion are off by 0.11 eV (14%) on average, and the permeabilities, at 200 to 1,000 °C, by a factor of 5. With Kr too, the permeabilities' activation energies are off by 0.16 eV (19%). Ar's barriers are too high, and O₂'s and N₂'s too low. SiO₂ of ordinary density that was built by bond switching is too open: its permeabilities are about 30 times too high, and their activation energies just miss their mark of 25%. A looser set of four barriers to diffusion, whose real films may differ from these cells, is off by 44%, and misses its mark of 35%. He's in amorphous ZrSiO₄ is within 1%, and water's is too low by under 10% in SiO₂ and by about a quarter in porous SiCOH, but H₂'s in hydrogenated carbon is six times too high. Against membranes that probably have pores or defects, with no mark, the activation energies of He and H₂ in SiC:H are six to eight times too high, and in the most methylated SiCOH, He's is about 20% too high and CO₂'s a third of the measured one. So a deposited film may pass a gas far more easily than these cells do. No other member was checked."], "members": [{"member": "He", "note": "In 5 of 5 cells, r²SCAN+rVV10 gives 0.61, 0.63, 0.28, 0.58 and 0.33.", "r²SCAN+rVV10": 0.58, "PBE0-D3(BJ)": 0.51}, {"member": "Ne", "note": "In 5 of 5 cells, r²SCAN+rVV10 gives 0.86, 0.98, 0.36, 0.90 and 0.46.", "PBE0-D3(BJ)": 0.89, "r²SCAN": 0.96}, {"member": "Ar", "note": "In 5 of 5 cells, r²SCAN+rVV10 gives 2.52, 2.39, 1.20, 2.21 and 1.36.", "r²SCAN+rVV10": 2.21, "rev-vdW-DF2": 2.24, "PBE0-D3(BJ)": 2.12, "r²SCAN": 2.44}, {"member": "Kr", "note": "In 5 of 5 cells, r²SCAN+rVV10 gives 3.20, 3.14, 1.66, 2.79 and 1.94.", "r²SCAN+rVV10": 2.79, "rev-vdW-DF2": 2.77, "PBE0-D3(BJ)": 2.6, "r²SCAN": 3.07}, {"member": "Xe", "note": "In 5 of 5 cells, r²SCAN+rVV10 gives 4.33, 4.42, 2.16, 3.67 and 2.96.", "r²SCAN+rVV10": 3.67, "rev-vdW-DF2": 3.58, "PBE0-D3(BJ)": 3.33, "r²SCAN": 4.07}, {"member": "H₂", "note": "In 5 of 5 cells, r²SCAN+rVV10 gives 0.77, 0.84, 0.36, 0.79 and 0.45."}, {"member": "HF", "note": "In 5 of 5 cells, r²SCAN+rVV10 gives 0.67, 0.72, 0.09, 0.69 and 0.30.", "PBE0-D3(BJ)": 0.73}, {"member": "H₂O", "note": "Doubts: a lower path may have been missed; a relaxation failed; a cell's highest top wasn't reached.", "PBE0-D3(BJ)": 0.96, "r²SCAN": 1.17}, {"member": "NH₃", "note": "Doubts: a lower path may have been missed.", "rev-vdW-DF2": 1.32, "r²SCAN": 1.49}, {"member": "CH₄", "note": "In 5 of 5 cells, r²SCAN+rVV10 gives 2.67, 2.74, 1.45, 2.52 and 1.62. Doubts: a lower path may have been missed.", "r²SCAN+rVV10": 2.52, "rev-vdW-DF2": 2.54, "PBE0-D3(BJ)": 2.31, "r²SCAN": 2.81}, {"member": "CO", "note": "In 5 of 5 cells, r²SCAN+rVV10 gives 1.87, 1.89, 0.86, 1.73 and 0.98. Doubts: the gas sometimes reacted with the film in the learned potential; a lower path may have been missed.", "r²SCAN+rVV10": 1.73, "rev-vdW-DF2": 1.78, "PBE0-D3(BJ)": 1.65, "r²SCAN": 2.0}, {"member": "N₂", "r²SCAN+rVV10": 1.97, "rev-vdW-DF2": 1.99, "PBE0-D3(BJ)": 1.88, "r²SCAN": 2.23}, {"member": "NO", "note": "Doubts: the gas sometimes reacted with the film in DFT; the gas is partly an ion; a cell's value is only a lower bound; a lower path may have been missed; a relaxation failed.", "rev-vdW-DF2": 1.24, "PBE0-D3(BJ)": 1.4, "r²SCAN": 1.54}, {"member": "O₂", "note": "In 5 of 5 cells, r²SCAN+rVV10 gives 1.50, 1.53, 0.75, 1.55 and 0.80. Doubts: the gas is partly an ion; another electronic state may be lower.", "r²SCAN+rVV10": 1.5, "rev-vdW-DF2": 1.48, "PBE0-D3(BJ)": 1.67, "r²SCAN": 1.76}, {"member": "HCl", "note": "Doubts: the gas sometimes reacted with the film in the learned potential; a lower path may have been missed; in DFT the gas reacts on its path.", "r²SCAN+rVV10": 2.15, "rev-vdW-DF2": 2.14, "PBE0-D3(BJ)": 1.99, "r²SCAN": 2.44}, {"member": "CO₂", "note": "Doubts: the gas sometimes reacted with the film in the learned potential; a cell's value is only a lower bound.", "r²SCAN+rVV10": 1.73, "rev-vdW-DF2": 1.9, "PBE0-D3(BJ)": 1.64, "r²SCAN": 2.09}]}, {"quantity": "the barrier to diffusion, which is the highest energy on the lowest endless path minus the lowest site's, in eV", "methods_and_checks": ["Plane-wave PAW DFT in VASP 6.6.1, at Γ, as medians over up to five periodic amorphous cells of about 100 to 150 atoms, each with one whole, neutral molecule or atom of the gas. The cells were quenched by a learned potential, or built by bond switching with an assumed chemistry, and then relaxed by DFT. A learned potential proposed the sites and paths, with N₂ standing in for O₂ and NO, and r²SCAN+rVV10 converged those that decide. The other methods are single points at its structures, and r²SCAN alone lacks long-range dispersion. There is no zero-point or thermal term. Only the whole gas is followed. One that reacts with a film may be held more tightly, or pass through in another form, which these values leave out. r²SCAN+rVV10's medians, with zero-point energy, were compared with measurements by marks that were set beforehand. Plain, melt-quenched amorphous SiO₂ passes, against silica glass. For He, Ne, H₂, O₂, Ar and N₂ the barriers to diffusion are off by 0.11 eV (14%) on average, and the permeabilities, at 200 to 1,000 °C, by a factor of 5. With Kr too, the permeabilities' activation energies are off by 0.16 eV (19%). Ar's barriers are too high, and O₂'s and N₂'s too low. SiO₂ of ordinary density that was built by bond switching is too open: its permeabilities are about 30 times too high, and their activation energies just miss their mark of 25%. A looser set of four barriers to diffusion, whose real films may differ from these cells, is off by 44%, and misses its mark of 35%. He's in amorphous ZrSiO₄ is within 1%, and water's is too low by under 10% in SiO₂ and by about a quarter in porous SiCOH, but H₂'s in hydrogenated carbon is six times too high. Against membranes that probably have pores or defects, with no mark, the activation energies of He and H₂ in SiC:H are six to eight times too high, and in the most methylated SiCOH, He's is about 20% too high and CO₂'s a third of the measured one. So a deposited film may pass a gas far more easily than these cells do. No other member was checked."], "members": [{"member": "He", "note": "In 5 of 5 cells, r²SCAN+rVV10 gives 0.62, 0.60, 0.31, 0.62 and 0.34.", "r²SCAN+rVV10": 0.6, "rev-vdW-DF2": 0.64, "r²SCAN": 0.59}, {"member": "Ne", "rev-vdW-DF2": 1.06, "PBE0-D3(BJ)": 0.92, "r²SCAN": 0.97}, {"member": "Ar", "note": "In 5 of 5 cells, r²SCAN+rVV10 gives 2.51, 2.04, 1.33, 2.51 and 1.30.", "r²SCAN+rVV10": 2.04, "rev-vdW-DF2": 2.0, "PBE0-D3(BJ)": 1.87, "r²SCAN": 2.03}, {"member": "Kr", "note": "In 5 of 5 cells, r²SCAN+rVV10 gives 2.99, 2.49, 1.74, 3.14 and 1.72.", "r²SCAN+rVV10": 2.49, "rev-vdW-DF2": 2.4, "PBE0-D3(BJ)": 2.27, "r²SCAN": 2.48}, {"member": "Xe", "note": "In 5 of 5 cells, r²SCAN+rVV10 gives 3.67, 3.28, 2.06, 4.07 and 2.36.", "r²SCAN+rVV10": 3.28, "rev-vdW-DF2": 3.07, "PBE0-D3(BJ)": 3.09, "r²SCAN": 3.29}, {"member": "H₂", "note": "In 5 of 5 cells, r²SCAN+rVV10 gives 0.88, 0.87, 0.47, 0.93 and 0.53."}, {"member": "HF", "rev-vdW-DF2": 1.14}, {"member": "H₂O", "note": "In 5 of 5 cells, r²SCAN+rVV10 gives 1.57, 1.51, 0.83, 1.43 and 0.83. Doubts: a lower path may have been missed; a relaxation failed; a cell's highest top wasn't reached.", "r²SCAN+rVV10": 1.43, "rev-vdW-DF2": 1.52, "PBE0-D3(BJ)": 1.4, "r²SCAN": 1.46}, {"member": "NH₃", "note": "Doubts: a lower path may have been missed.", "r²SCAN+rVV10": 1.74, "rev-vdW-DF2": 1.82, "PBE0-D3(BJ)": 1.6, "r²SCAN": 1.76}, {"member": "CH₄", "note": "In 5 of 5 cells, r²SCAN+rVV10 gives 2.55, 2.35, 1.58, 2.89 and 1.54. Doubts: a lower path may have been missed.", "r²SCAN+rVV10": 2.35, "rev-vdW-DF2": 2.28, "PBE0-D3(BJ)": 2.21, "r²SCAN": 2.34}, {"member": "CO", "note": "Doubts: the gas sometimes reacted with the film in the learned potential; a lower path may have been missed.", "r²SCAN+rVV10": 1.63, "rev-vdW-DF2": 1.61, "PBE0-D3(BJ)": 1.52, "r²SCAN": 1.62}, {"member": "N₂", "r²SCAN+rVV10": 1.88, "rev-vdW-DF2": 1.84, "PBE0-D3(BJ)": 1.73, "r²SCAN": 1.86}, {"member": "NO", "note": "In 5 of 5 cells, r²SCAN+rVV10 gives 1.53, 1.58, 0.85, 1.70 and 0.98. Doubts: the gas sometimes reacted with the film in DFT; the gas is partly an ion; a cell's value is only a lower bound; a lower path may have been missed; a relaxation failed.", "r²SCAN+rVV10": 1.53, "rev-vdW-DF2": 1.47, "PBE0-D3(BJ)": 1.51, "r²SCAN": 1.51}, {"member": "O₂", "note": "Doubts: the gas is partly an ion; another electronic state may be lower.", "r²SCAN+rVV10": 1.43, "rev-vdW-DF2": 1.31, "PBE0-D3(BJ)": 1.51, "r²SCAN": 1.43}, {"member": "HCl", "note": "In 5 of 5 cells, r²SCAN+rVV10 gives 2.86, 2.17, 1.47, 2.68 and 1.50. Doubts: the gas sometimes reacted with the film in the learned potential; a lower path may have been missed; in DFT the gas reacts on its path.", "r²SCAN+rVV10": 2.17, "rev-vdW-DF2": 2.11, "PBE0-D3(BJ)": 2.04, "r²SCAN": 2.16}, {"member": "CO₂", "note": "Doubts: the gas sometimes reacted with the film in the learned potential; a cell's value is only a lower bound.", "r²SCAN+rVV10": 1.69, "rev-vdW-DF2": 1.69, "PBE0-D3(BJ)": 1.54, "r²SCAN": 1.67}]}]}